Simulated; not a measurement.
{"formula": "Cr3(PO4)2", "space_group": "P-1", "property": "Bader charges", "method": {"name": "r²SCAN+U (U = 1 eV on Cr), with Bader's analysis of the density", "program": "our DFT code", "known_error": "In our tests on over 100 crystals, our DFT code's and VASP's mean charges of an element differed by 0.01 e in the median, and by about 0.3 e at most, in perchlorates, where our DFT code's match a calculation with all the electrons."}, "notes": ["A Bader charge is not an oxidation state: in a salt it's usually smaller, and in an alloy it also counts how the atoms share the space.", "Our own script averages the atoms' charges, and gives any maximum of the density on a bond between two like atoms of a non-metal or metalloid to those atoms.", "The remaining notes are on the crystal's structure and ground state.", "In our tests on oxides, the gap in r²SCAN with a U missed measured ones by 0.5 eV on average, and was about as often too wide as too narrow.", "r²SCAN+U can choose the wrong magnetic order, or give one to a crystal that really has none."], "structure": {"cell": {"a": 4.929, "b": 5.5, "c": 6.355, "alpha": 74.17, "beta": 87.67, "gamma": 69.36}, "sites": [["Cr", "1a", 0, 0, 0], ["Cr", "2i", 0.273, 0.2164, 0.3205], ["P", "2i", 0.3615, 0.3393, 0.7826], ["O", "2i", 0.1626, 0.6214, 0.6638], ["O", "2i", 0.2336, 0.2309, 0.0019], ["O", "2i", 0.3332, 0.6674, 0.1704], ["O", "2i", 0.3714, 0.1385, 0.6459]], "relaxed_in": "r²SCAN+U (U = 1 eV on Cr)", "starting_structure": "a calculated one from the Open Quantum Materials Database"}, "values": {"mean_charges_e": {"Cr": 1.52, "P": 3.88, "O": -1.54}, "mean_basin_volumes_Å3": {"Cr": 12.1, "P": 2.7, "O": 14.1}}, "ground_state": {"method": "r²SCAN+U", "program": "our DFT code", "energy_above_hull_meV_per_atom": 40, "magnetic_order": "antiferromagnetic"}, "run_times": {"this_property": ["Our DFT code, r²SCAN+U single point with Bader charges (26 atoms, 160 k-points, spin-polarised): 96 s on 16 vCPUs (AMD EPYC)."]}}